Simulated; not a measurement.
{"formula": "YMg2In", "space_group": "P4/mmm", "property": "orbital make-up of the electronic states", "method": {"name": "r²SCAN, with Löwdin's projections of the states", "program": "our DFT code", "known_error": "In our tests on 61 crystals, our DFT code and VASP agreed within 0.05 eV on a centre and 1 point on a share nine times in ten, but another choice of orbitals often changes a share by 10 to 60% of itself, and typically moves a centre by 0.1 eV, or by 0.3 for an early metal's d and 0.7 for a metal's p."}, "notes": ["Our DFT code projects the states on free atoms' orbitals, made orthogonal by Löwdin's method, and our own script averages over energy, so counts and shares are approximate.", "A shell's centre is the mean energy of the middle 80% of its filled states, over all its element's atoms, and its marks are the means around their 10% and 90% points. Its count includes its share of the bonds, so a formally empty shell has one too.", "Energies are from the Fermi level, and states are counted down to −17 eV. A shell may have gaps between its marks, so its centre is a mean and needn't be a level. Weight in a distant band can pull a mark far out, and the centre too.", "Densities of states are of both spins, and are converged to about 5%, except beside narrow peaks and in dips. Those at the Fermi level are averaged over about 0.1 eV, so beside a steep edge they take in its tail.", "The rest of the states lies in shells that aren't named, such as most elements' outer s, or in no orbital, as between the atoms. Most metals' empty p shells aren't projected on, so their neighbours' counts and shares take in part of that weight.", "The d shell of Y is wide enough to take in part of the neighbours' states, so its weight in the filled states and at the Fermi level can be too high.", "These states are calculated without spin–orbit coupling, which would split In 5p."], "values": {"filled_shells": {"Y 4d": {"electrons_per_atom": 2.6, "centre_eV": -1.33, "lower_mark_eV": -4.2, "upper_mark_eV": -0.2}, "In 5s": {"electrons_per_atom": 1.4, "centre_eV": -5.45, "lower_mark_eV": -6.8, "upper_mark_eV": -2.7}, "In 5p": {"electrons_per_atom": 3.0, "centre_eV": -1.84, "lower_mark_eV": -4.2, "upper_mark_eV": -0.4}}, "states_at_the_fermi_level_per_eV_per_atom": 0.5, "mean_states_per_eV_per_atom_in_ranges_from_the_fermi_level": {"−1.5 to 0 eV": 0.66, "−0.3 to 0 eV": 0.57, "0 to 0.3 eV": 0.45, "0 to 1.5 eV": 0.37}, "shares_at_the_fermi_level_percent": {"Y 4d": 51, "In 5p": 29, "the rest": 20}, "states_at_the_fermi_level_per_eV_per_atom_of_its_element": {"Y 4d": 1.01, "In 5s": 0.01, "In 5p": 0.57}}, "structure": {"cell": {"a": 4.516, "c": 4.773}, "sites": [["Y", "1a", 0, 0, 0], ["Mg", "2e", 0, 0.5, 0.5], ["In", "1c", 0.5, 0.5, 0]], "relaxed_in": "r²SCAN", "starting_structure": "a calculated one from the Alexandria database"}, "ground_state": {"method": "r²SCAN", "program": "our DFT code", "energy_above_hull_meV_per_atom": 44, "magnetic_order": "none"}, "notes_on_the_results": {"notes": ["Within 1.5 eV of the Fermi level the density of states, per eV and atom and averaged over about 0.1 eV, is highest (0.89) at −0.70 eV. It stays above half of that from −1.73 to +0.23 eV, which reaches beyond those 1.5 eV. Within 1.5 eV of the Fermi level it is lowest (0.29) at +1.40 eV.", "The remaining notes are on the crystal's structure and ground state.", "The crystal's relaxation began in space group Pmmm with 4 atoms in the primitive cell, and ended within 0.03 Å of the higher symmetry of space group P4/mmm."]}, "run_times": {"this_property": ["Our DFT code, r²SCAN single point with density of states (4 atoms, 8×8×8 k-mesh, 3,150-point k-mesh for the density of states): 20 s on 4 vCPUs (AMD EPYC)."]}}